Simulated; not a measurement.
{"formula": "SrYPt4", "space_group": "F-43m", "property": "electric field gradients and quadrupole couplings", "method": {"name": "r²SCAN", "program": "dft", "known_error": "These runs use's own PAW data, which differ from the ground state's."}, "notes": ["The gradients are for atoms at rest. Vzz is the tensor's principal value of largest size.", "Spin–orbit coupling is left out, which can move the gradients at and beside Pt. In our tests it moved some heavy elements' by next to nothing, and Bi's in Bi₂Se₃ by over half.", "We haven't compared a gradient at Pt with measurement, so the known error doesn't cover it."], "structure": {"cell": {"a": 7.728}, "sites": [["Sr", "4a", 0, 0, 0], ["Y", "4c", 0.25, 0.25, 0.25], ["Pt", "16e", 0.6249, 0.6249, 0.6249]], "relaxed_in": "r²SCAN", "starting_structure": "a calculated one from the Alexandria database"}, "values": {"sites": {"Sr": {"Vzz_1e21_V_per_m2": 0.0}, "Y": {"Vzz_1e21_V_per_m2": 0.0}, "Pt": {"Vzz_1e21_V_per_m2": -24.0, "asymmetry": 0.0, "Vzz_axis": "along ⟨111⟩"}}}, "ground_state": {"method": "r²SCAN", "program": "dft", "energy_above_hull_meV_per_atom": 60, "magnetic_order": "none"}, "notes_on_the_results": {"notes": ["Among the atoms of Pt, Vzz lies along 4 different directions.", "By Löwdin's projections in the DFT code, Pt's d orbitals hold 8.99 electrons, and dxy + dx²−y² − (dxz + dyz)/2 − dz² is +0.12, with z along the axis of Vzz. These counts move charge from anions to cations, so they compare only between sites with like neighbours, and to about 0.03 electron. A positive imbalance makes Vzz more positive, but uneven p orbitals, which aren't counted, often outweigh it.", "The gradient at Pt is what is left of large parts that cancel."]}, "run_times": {"this_property": ["r²SCAN single point with electric field gradients (6 atoms, 15×15×15 k-mesh): 66 s on 4 vCPUs (Intel Xeon).", "r²SCAN single point with electric field gradients on a coarser k-mesh as a check (6 atoms, 12×12×12 k-mesh): 17 s on 4 vCPUs (Intel Xeon).", "r²SCAN single point (6 atoms, 9×9×9 k-mesh): 11 s on 4 vCPUs (AMD EPYC).", "Together these used 6.3 vCPU-minutes."]}}